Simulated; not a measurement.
{"what": "The least recoil energy that knocks Mo off a surface, as in sputtering and in the ion step of plasma atomic layer etching", "surface": "a monolayer of MoS₂, then modified (S replaced by F: 4 in the cell, or 2.9 per nm²)", "kick": "It's given to the Mo atom, along the outward normal.", "series": "Other records change the material, its ending, the modifier, its coverage, the kicked atoms or the angle.", "method": "Born–Oppenheimer molecular dynamics in plane-wave PAW DFT, with r²SCAN in VASP, a cutoff of 400 eV and no dipole correction. It has Γ alone, Gaussian smearing of 0.08 eV, whose free energy it follows, and the PAW files F, Mo and S.", "search": "The kicked atoms are given one common velocity, and the rest start still, at 0 K. Velocity Verlet moves them on VASP's forces, with no thermostat and a time step that keeps each move under about 0.1 Å. As bonds stretch, the electrons are solved again from spin-polarised starts, and a lower state is taken. A trial near the threshold then goes back to about where that state became the lower. The energy that it still gains is added to the outward motion of the kicked atoms and their ligands. A trial ends once the leading atom has turned back, or has come clear, with whatever it carries, by 2.5 Å more than the covalent radii's sum and at least 4 Å, or by 0.8 Å less once it's over the whole slab and pulled by under 0.2 eV/Å. One that does neither in 1.6 ps or 700 steps, or that nears the slab's next image, counts as not leaving. One that is clear counts as leaving if it has energy to spare. That is its kinetic energy along the normal, less the binding that remains and the numerical drift of the total energy, of which a hot molecule, or one with atoms that weren't kicked, is charged only its rise's share. The binding comes from the slab and the fragment calculated apart, each neutral and as it stands. Kicks are tried until one that takes it off and one that doesn't lie within 6%. That assumes that a stronger kick never does less, which can fail where the atom runs into others or can take them with it. Where that seemed likely, a weaker kick was tried too.", "limits": "This is one site and one direction, and counts only the first flight. What leaves is taken to be neutral, and the electrons stay in their lowest state that was found. Their total spin is free to change, which a real flight may be too quick for, and would then cost more. There are no vibrations, which would spread the threshold, and no spin–orbit coupling, which would lower it for a heavy open-shell atom. It isn't the ion energy at which sputtering begins, since an ion passes on only part of its energy, and that has to be turned outwards.", "check_against_measurements": "Three thresholds in r²SCAN were checked against electron-beam damage. A threshold's largest part is the energy to free an atom, which was checked by 24 elements' cohesive energies, without zero-point or spin–orbit terms. In r²SCAN those are a mean of 0.36 eV (6%) off, and the differences between elements 0.51 eV (25%), of which 94% have the right sign. The three thresholds meet the marks that were set beforehand, and those differences miss theirs, of 20%. Neither check has a surface of this sort, so it's unchecked.", "slab": "Mo₁₆F₄S₂₈, over 140 Å². The sheet has the bulk crystal's lattice, and hangs free. The modified layer is the lowest, in r²SCAN+rVV10 in our DFT code, of those that learned potentials proposed after 11,507 trial structures. A plasma leaves a layer that is less ordered, and often thicker. Its lattice is r²SCAN+rVV10's, from our DFT code. Its free atoms were relaxed in r²SCAN in VASP, to a largest force of 0.04 eV/Å.", "threshold_in_r²SCAN": {"eV": 9.27, "between_eV": [9.021, 9.517], "found": "as the middle of those two kicks, to within 2.7%", "the_Mo_leaves_just_above_it_as": "MoF₂"}, "the_kicked_atoms": {"about": "In r²SCAN, before the kick. Bonds are judged by distance, up to 1.25 times the covalent radii's sum, but none is counted between a compound's cations, and only one for an H on a non-metal. Bader's charges scatter by about 0.1 e between like atoms.", "kicked_mass_Da": 96.0, "depth_of_the_Mo_under_the_highest_atom_Å": 1.51, "bonds_to_the_rest_Å": {"Mo–S": [2.35, 2.4, 2.4], "Mo–F": [2.08, 2.1, 2.25]}, "in_the_way": "Going straight, a kicked Mo would pass 1.89 Å from F 45. They're 2.25 Å apart at rest, and their covalent radii sum to 2.11. So it probably has to squeeze past, and the threshold may not be a measure of its bonds alone.", "Bader_charges_e": {"the_kicked_Mo": 1.33, "mean_of_the_atoms_that_hold_it": {"F": -0.67, "S": -0.59}}, "the_slab's_gap_on_these_k_points_eV": 0.55}, "frozen_removal_energy": {"about": "The energy to take the kicked atoms far away with every atom frozen, theirs and the slab's, as single points on the r²SCAN structure. The slab and the free atoms are each neutral, and each the lowest that a few starting spins led to. The other methods start from r²SCAN's electronic states, and only rVV10 has long-range dispersion. Nothing relaxes, so it's more than a desorption energy.", "eV": {"r²SCAN": 9.16, "r²SCAN+rVV10": 9.5, "PBEsol": 10.66, "RPBE": 8.42, "HSE06": 8.96}, "the_methods": "agree that it costs energy", "spread_eV": 2.24, "spread_%_of_r²SCAN's": 24.5, "moments_in_r²SCAN_μB": {"free Mo": 6, "the slab that is left": 1.99}}, "trials_in_r²SCAN": [{"kick_eV": 7.668, "outcome": "the Mo turned back", "after_fs": 115, "steps_calculated": 38, "highest_rise_Å": 1.09, "gained_by_changes_of_spin_state_eV": 0.01, "drift_of_the_total_energy_%_of_the_kick": 0.7}, {"kick_eV": 9.021, "outcome": "the Mo turned back", "after_fs": 522, "steps_calculated": 173, "highest_rise_Å": 4.18, "gained_by_changes_of_spin_state_eV": 0.43, "drift_of_the_total_energy_%_of_the_kick": 3.2}, {"kick_eV": 9.517, "outcome": "MoF₂ leaves", "after_fs": 394, "steps_calculated": 128, "highest_rise_Å": 5.35, "kinetic_energy_along_the_normal_eV": 0.35, "binding_that_remains_eV": 0.08, "spare_eV": 0.16, "gained_by_changes_of_spin_state_eV": 0.46, "drift_of_the_total_energy_%_of_the_kick": 2.4}, {"kick_eV": 10.84, "outcome": "MoF₃ leaves", "after_fs": 221, "steps_calculated": 80, "highest_rise_Å": 4.33, "kinetic_energy_along_the_normal_eV": 1.23, "binding_that_remains_eV": 0.2, "spare_eV": 0.97, "gained_by_changes_of_spin_state_eV": 0.4, "drift_of_the_total_energy_%_of_the_kick": 1.0}, {"kick_eV": 11.83, "outcome": "MoF₃ leaves", "after_fs": 215, "steps_calculated": 83, "highest_rise_Å": 4.65, "kinetic_energy_along_the_normal_eV": 1.79, "binding_that_remains_eV": 0.16, "spare_eV": 1.55, "gained_by_changes_of_spin_state_eV": 0.46, "drift_of_the_total_energy_%_of_the_kick": 1.0}, {"kick_eV": 13.13, "outcome": "MoF₂ leaves", "after_fs": 196, "steps_calculated": 76, "highest_rise_Å": 5.25, "kinetic_energy_along_the_normal_eV": 2.29, "binding_that_remains_eV": 0.19, "spare_eV": 2.06, "gained_by_changes_of_spin_state_eV": 0.23, "drift_of_the_total_energy_%_of_the_kick": 0.3}], "least_energy_of_a_particle_that_could_give_the_kick": {"about": "By the kinematics of one elastic head-on collision, from the r²SCAN threshold. They hold only for one direct hit from behind the atom, as by an electron that has crossed a thin foil, and aren't thresholds for a plasma's ions.", "an_ion_eV": {"He": 60.3, "Ne": 16.1, "Ar": 11.2, "Kr": 9.31, "Xe": 9.5}, "an_electron_keV": 311.0}, "tests_of_the_method": {"The frozen removal energy in r²SCAN on a shifted 2×2 mesh": {"eV": 9.09, "difference_eV": -0.07, "difference_%": -0.8}}, "structure": {"about": "In Å, with atoms counted from 0.", "cell": [[12.693, 0.0, 0.0], [-6.346, 10.992, 0.0], [0.0, 0.0, 17.1]], "symbols": ["S", "S", "S", "S", "S", "S", "S", "S", "S", "S", "S", "S", "S", "S", "S", "S", "Mo", "Mo", "Mo", "Mo", "Mo", "Mo", "Mo", "Mo", "Mo", "Mo", "Mo", "Mo", "Mo", "Mo", "Mo", "Mo", "S", "S", "S", "S", "S", "S", "S", "S", "S", "S", "S", "F", "F", "F", "S", "F"], "positions": [[1.574, 0.928, 2.048], [0.066, 3.707, 2.04], [-1.662, 6.45, 1.927], [-3.186, 9.16, 2.026], [4.7, 0.928, 2.046], [3.166, 3.681, 2.009], [1.577, 6.321, 2.079], [-0.024, 9.173, 2.0], [7.929, 0.891, 2.036], [6.41, 3.633, 1.916], [4.76, 6.532, 1.929], [3.166, 9.122, 2.052], [11.133, 0.904, 2.043], [9.516, 3.658, 1.964], [7.92, 6.415, 1.971], [6.323, 9.17, 2.025], [-0.008, 1.858, 3.588], [-1.615, 4.646, 3.475], [-3.2, 7.316, 3.532], [-4.783, 10.059, 3.596], [3.134, 1.87, 3.613], [1.674, 4.49, 3.633], [-0.09, 7.273, 3.442], [-1.612, 10.077, 3.594], [6.324, 1.849, 3.561], [4.822, 4.667, 3.359], [3.2, 7.265, 3.573], [1.575, 10.044, 3.591], [9.529, 1.845, 3.573], [7.937, 4.57, 3.498], [6.352, 7.323, 3.521], [4.747, 10.058, 3.616], [1.554, 0.91, 5.14], [-1.579, 6.385, 5.096], [-3.197, 9.113, 5.129], [-0.006, 9.049, 5.09], [7.919, 0.921, 5.121], [6.268, 3.728, 5.039], [4.794, 6.328, 5.08], [11.105, 0.937, 5.143], [9.533, 3.707, 5.082], [4.745, 0.949, 5.142], [3.141, 9.087, 5.144], [1.981, 6.066, 4.99], [7.922, 6.354, 4.79], [-0.011, 3.624, 4.852], [-0.007, -1.896, 5.141], [2.713, 3.412, 5.073]], "held_atoms": [], "kicked_atoms": [21], "direction_of_the_kick": [0, 0, 1], "moves_of_over_0.2_Å_by_the_end_of_the_trial_at_9.517_eV": {"S 0": [0.05, -0.17, 0.36], "S 1": [-0.26, -0.23, 0.06], "S 2": [-0.03, -0.02, 0.52], "S 3": [0.03, -0.05, 0.62], "S 4": [0.06, -0.05, 0.37], "S 5": [-0.06, 0.04, 0.67], "S 6": [-0.06, -0.26, 0.75], "S 7": [-0.07, -0.04, 0.43], "S 8": [-0.02, 0.03, 0.44], "S 9": [0.11, 0.08, 0.49], "S 10": [0.13, -0.09, 0.44], "S 11": [0.08, -0.03, 0.37], "S 12": [-0.1, -0.11, 0.42], "S 13": [-0.14, -0.05, 0.46], "S 14": [0.11, 0.01, 0.7], "S 15": [0.03, -0.02, 0.56], "Mo 16": [0.0, -0.01, 0.21], "Mo 17": [-0.07, -0.1, 0.34], "Mo 18": [0.08, 0.0, 0.67], "Mo 19": [0.03, 0.01, 0.55], "Mo 20": [0.05, -0.05, 0.26], "Mo 21": [-0.22, 0.45, 5.35], "Mo 22": [0.1, 0.05, 0.48], "Mo 23": [0.06, 0.04, 0.5], "Mo 24": [-0.01, 0.04, 0.42], "Mo 25": [0.04, -0.13, 0.46], "Mo 26": [-0.01, -0.02, 0.3], "Mo 27": [0.02, -0.02, 0.34], "Mo 28": [-0.01, 0.0, 0.48], "Mo 29": [0.04, -0.02, 0.63], "Mo 30": [0.02, 0.0, 0.56], "Mo 31": [-0.02, -0.01, 0.49], "S 32": [-0.01, 0.17, 0.37], "S 33": [0.14, -0.07, 0.44], "S 34": [0.09, 0.07, 0.6], "S 35": [0.1, 0.06, 0.46], "S 36": [-0.04, -0.05, 0.41], "S 37": [0.0, -0.05, 0.55], "S 38": [-0.12, -0.05, 0.41], "S 39": [0.08, 0.05, 0.37], "S 40": [0.04, -0.04, 0.56], "S 41": [-0.05, 0.09, 0.44], "S 42": [-0.05, -0.08, 0.37], "F 43": [-0.81, -0.12, 2.6], "F 44": [0.03, 0.04, 0.67], "S 46": [-0.03, 0.03, 0.54], "F 47": [0.22, 0.2, 4.52]}}, "run_times": ["r²SCAN relaxation in VASP (48 atoms): 498 s on 16 vCPUs (AMD EPYC).", "single point in VASP (r²SCAN), 8 runs (44 to 48 atoms): 112 to 791 s each on 16 vCPUs (AMD EPYC, Intel Xeon).", "single points of a free atom or molecule in VASP, in several spin states (r²SCAN), 5 runs (1 to 4 atoms): 260 to 1,139 s each on 16 vCPUs (AMD EPYC).", "a leg of a r²SCAN trajectory in VASP, 14 runs (48 atoms): 850 to 4,778 s each on 16 vCPUs (AMD EPYC, Intel Xeon).", "single points in VASP (r²SCAN, r²SCAN+rVV10, PBEsol, RPBE), 2 runs (47 to 48 atoms): 111 to 285 s each on 16 vCPUs (AMD EPYC, Intel Xeon).", "single points of a free atom or molecule in VASP, in several spin states (r²SCAN, r²SCAN+rVV10, PBEsol, RPBE) (1 atoms): 277 s on 16 vCPUs (AMD EPYC).", "r²SCAN single point in VASP, with Bader's charges by critic2 (48 atoms): 163 s on 16 vCPUs (AMD EPYC).", "single points in VASP (r²SCAN, HSE06), 2 runs (47 to 48 atoms): 647 to 763 s each on 16 vCPUs (AMD EPYC, Intel Xeon).", "single points of a free atom or molecule in VASP, in several spin states (r²SCAN, HSE06) (1 atoms): 234 s on 16 vCPUs (AMD EPYC)."]}